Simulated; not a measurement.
{"formula": "Cs3NaSi4", "space_group": "Cmcm", "property": "electric field gradients and quadrupole couplings", "method": {"name": "r²SCAN", "program": "dft", "known_error": "In our tests on 74 crystals, 83 quadrupole couplings of various elements lay typically 10% from the measured ones, and within 25% four times in five, though small ones can be far off."}, "notes": ["The gradients are for atoms at rest. Vzz is the tensor's principal value of largest size. A coupling is the size of eQVzz/h, for the isotope's tabulated quadrupole moment Q (Stone, IAEA, INDC(NDS)-0833, 2021). A site's number counts its element's sites in the structure's order.", "The remaining notes are on the crystal's structure and ground state.", "The gap in r²SCAN is typically 20 to 30% too narrow, by our tests."], "structure": {"cell": {"a": 6.867, "b": 16.041, "c": 10.181}, "sites": [["Cs", "4c", 0, 0.2395, 0.25], ["Cs", "8f", 0, 0.3869, 0.5534], ["Na", "4a", 0, 0, 0], ["Si", "8f", 0, 0.1636, 0.6328], ["Si", "8g", 0.1805, 0.9428, 0.25]], "relaxed_in": "r²SCAN", "starting_structure": "a guess, made by putting other elements into another crystal's structure, and relaxing or resizing it with learned potentials"}, "values": {"sites": {"Cs1": {"Vzz_1e21_V_per_m2": -1.98, "asymmetry": 0.28, "isotope": "133Cs", "quadrupole_coupling_size_MHz": 0.165, "highest_NQR_line_MHz": 0.035}, "Cs2": {"Vzz_1e21_V_per_m2": 2.59, "asymmetry": 0.71, "isotope": "133Cs", "quadrupole_coupling_size_MHz": 0.215, "highest_NQR_line_MHz": 0.044}, "Na": {"Vzz_1e21_V_per_m2": -2.16, "asymmetry": 0.08, "Vzz_axis": "at 29° to its shortest bond (to Si)", "isotope": "23Na", "quadrupole_coupling_size_MHz": 5.42, "highest_NQR_line_MHz": 2.71}, "Si1": {"Vzz_1e21_V_per_m2": -0.85, "asymmetry": 0.36}, "Si2": {"Vzz_1e21_V_per_m2": 0.73, "asymmetry": 0.06}}}, "ground_state": {"method": "r²SCAN", "program": "dft", "energy_above_hull_meV_per_atom": 10, "magnetic_order": "none"}, "notes_on_the_results": {"notes": ["Among the atoms of Na, Vzz lies along 2 different directions."]}, "run_times": {"this_property": ["r²SCAN single point with electric field gradients (16 atoms, 72 k-points): 38 s on 4 vCPUs (Intel Xeon)."]}}